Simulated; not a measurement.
{"formula": "La2Cu3InSn4", "space_group": "P-4m2", "property": "plasma frequency and Fermi velocity", "method": {"name": "r²SCAN", "program": "The DFT code and BoltzTraP2 26.3.1", "known_error": "In our tests on 28 metals, its plasma frequencies missed the measured ones by 13% in the median and were mostly too high, most of all in the magnets Fe and FeSn, at 1.7 and 2.6 times the measured."}, "notes": ["BoltzTraP2 interpolated the bands from 10800 irreducible k-points. The sums over the Fermi surface are at 300 K, without spin–orbit coupling. The plasma frequency is Drude's, unscreened. All electrons are taken to have one mean free path λ, which isn't calculated. Correlations that make electrons heavier are left out."], "structure": {"cell": {"a": 4.527, "c": 11.189}, "sites": [["La", "2g", 0, 0.5, 0.2589], ["Cu", "1a", 0, 0, 0], ["Cu", "2g", 0, 0.5, 0.6247], ["In", "1b", 0.5, 0.5, 0], ["Sn", "1c", 0.5, 0.5, 0.5], ["Sn", "1d", 0, 0, 0.5], ["Sn", "2g", 0, 0.5, 0.8499]], "relaxed_in": "r²SCAN", "starting_structure": "a calculated one from the Alexandria database"}, "values": {"plasma_frequency_eV": 2.52, "rms_fermi_velocity_1e5_m_per_s": 5.96, "resistivity_times_mean_free_path_1e-16_ohm_m2": 53.1, "lowest_plasma_frequency_eV": 1.4, "highest_plasma_frequency_eV": 2.93, "resistivity_times_mean_free_path_along_best_axis_1e-16_ohm_m2": 42.0, "resistivity_times_mean_free_path_along_worst_axis_1e-16_ohm_m2": 112}, "ground_state": {"method": "r²SCAN", "program": "dft", "energy_above_hull_meV_per_atom": 35, "magnetic_order": "none"}, "notes_on_the_results": {"notes": ["The plasma frequency is 2.93 eV in the ab plane and 1.40 along c, with a root mean square of 2.52. On their own k-mesh, these sums have 0.16 states per eV and atom at the Fermi level.", "The resistivity times λ is 42.0 × 10⁻¹⁶ Ω m² in the ab plane and 112 along c, with a harmonic mean of 53.1."]}, "run_times": {"this_property": ["r²SCAN single point with band energies (10 atoms, 196 k-points, bands at 42 k-points): 23 s on 4 vCPUs (AMD EPYC).", "r²SCAN single point with band energies, 22 runs (10 atoms, 196 k-points): from 15 s (bands at 105 k-points) to 2.0 min (bands at 1,350 k-points) on 16 vCPUs, summing to 18 min.", "BoltzTraP2, band interpolation and Boltzmann transport, 5 runs (10 atoms, 5 bands): from 4 s (42 irreducible k-points) to 23 s (1,507 irreducible k-points) on 4 vCPUs (AMD EPYC), summing to 47 s.", "BoltzTraP2, band interpolation and Boltzmann transport, 2 runs (10 atoms, 5 bands): 86 s (3,927 irreducible k-points) and 10 min (10,800 irreducible k-points) on 32 vCPUs (AMD EPYC).", "Together these used 11 vCPU-hours."]}}